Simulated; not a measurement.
{"material": "amorphous SiO₂/largely crystalline HfO₂ with an oxide layer of 75% Sr and 25% Nb", "family": "dipole layers between amorphous silica and largely crystalline hafnia", "design": {"dopant": "Nb", "codopant": "Sr", "share": 75}, "added_cations_1e14_per_cm2": {"Nb": 1.81, "Sr": 5.44}, "method": "Learned potentials made this structure. NEP89 quenched the two films, and PET-MAD relaxed them, and then, with every mass set to 25 u, melted the middle of the stack at 5000 K, held it at 3200 K for 4.5 ps, cooled it to 1400 K in 9 ps and then to 100 K, and relaxed it. r²SCAN at 500 eV (PAW, Γ point, dipole correction) then relaxed it for up to 12 steps, towards 0.12 eV/Å. Atoms tagged 0 stayed where the potentials put them, and those tagged 2 moved as one body. The undoped stacks' and crystalline oxides' values were calculated beforehand in the DFT code, with the same PAW files. A threshold shift is the vacuum step of a blank, which is the same stack with a layer of HfO₂, less this stack's.", "check_against_measurements": "This method missed its check: for six elements, differences between mean shifts were 0.32 V off, where 0.25 was allowed and predicting no change gives 0.44. That supports a large change's direction, and not its size. The other quantities are unchecked. No measured shift was compared for Nb. Measured with Sr alone, in other stacks: the most negative of five caps of unknown dose (Kirsch et al., Applied Physics Letters, 2008), whose shifts were 0.25 to 0.6 V in size (Sivasubramani et al., VLSI Symposium 2007).", "limits": "There is no silicon channel, gate metal or fixed charge, and the layer was put at the interface by hand. The potentials have no explicit long-range electrostatics. PET-MAD's energies favour large dipoles more than r²SCAN's do, so it probably exaggerates differences between layers. The slab's free faces can set its gap. The melt's height is fixed by an assumed volume for each oxide, which the added thickness mostly repeats.", "note": "This is one small glass. Its step scatters from glass to glass by 0.6 to 1.2 V, depending on the layer, so only the mean of many is a prediction. A state's shares are as the DFT code divides it among the atoms, and another division would give other shares.", "zero_of_the_shifts": "The blank only adds HfO₂ to HfO₂, which should shift nothing, yet its vacuum step lies 0.26 ± 0.05 V from that of the stack with no layer, for an unknown cause. So the zero of these shifts is unsure by about that much, and those from the blank were mostly more negative than the measured ones.", "threshold_shift_of_all_cells_V": {"mean": -0.974, "standard_error": 0.083, "cells": 128, "mean_from_the_stack_with_no_layer": -0.709}, "r2SCAN": {"vacuum_step_hafnia_less_silica_eV": -0.282, "slab_gap_eV": 3.819, "highest_filled_state_shares": {"Si": 0.0, "O": 0.94, "Hf": 0.04, "Sr": 0.02, "Nb": 0.0}, "lowest_empty_state_shares": {"Si": 0.01, "O": 0.35, "Hf": 0.09, "Sr": 0.01, "Nb": 0.54}, "threshold_shift_V": -1.86, "largest_force_left_eV_per_angstrom": 0.117, "dopants": {"Nb": {"effective_coordination_number": 3.98, "oxygen_bond_angstrom": 1.865, "share_of_its_oxygens_on_Si": 0.25, "share_of_its_oxygens_on_Hf": 0.5}, "Sr": {"effective_coordination_number": 5.12, "oxygen_bond_angstrom": 2.544, "share_of_its_oxygens_on_Si": 0.5, "share_of_its_oxygens_on_Hf": 0.45}}, "Si_O_Si_bridges": 42, "oxygens_on_one_Si": 12, "O_O_bonds": 0}, "structure_from_the_learned_potentials": {"cell_angstrom": [10.5, 10.5, 29.0], "elements": "Si Si O O O Si O Si Si O O Si O O Si O O O O O O Si O O Si Si Si Si O O O Si O O O O Si O Si O O O O O Si O O O Si O O Si O Si O O Si O O O Si O Si O O O O O Si O Si O Hf O Hf O O O O O O O O O Hf Hf Hf Hf O O O O O O O Hf Hf Hf O O O O O Hf Hf O O O O Hf O Hf O O O Hf O Hf Hf O Hf O O Hf O O O O Hf Hf Hf O Hf O O O O O Hf O Hf O O O O Sr Nb O O O Sr O O Sr Sr Sr Sr O O O O O Nb", "tags": "1101001110111000010010110100001001100010000000110111110001011111001110111111111111212121212221121122212222212222121221221212122121211121211112221111111111111111111", "positions_angstrom": [[9.863, 6.95, 11.434], [5.768, 7.548, 9.372], [6.332, 1.3, 5.085], [1.832, 5.356, 12.646], [5.314, 8.679, 8.293], [4.929, 1.329, 5.939], [2.555, 2.478, 16.737], [8.712, 4.258, 10.364], [0.307, 0.935, 12.837], [9.841, 3.925, 6.812], [7.47, 3.892, 11.379], [7.663, 0.539, 12.692], [0.781, 2.247, 13.673], [1.359, 10.039, 5.332], [8.41, 9.022, 7.279], [3.289, 8.158, 5.512], [5.456, 6.79, 6.308], [9.055, 5.848, 10.535], [3.045, 9.826, 7.525], [9.927, 9.384, 6.85], [1.507, 7.138, 14.615], [8.284, 3.799, 7.274], [5.147, 2.482, 10.734], [6.747, 1.872, 12.807], [10.483, 0.13, 5.977], [0.8, 5.932, 13.788], [7.74, 1.018, 5.86], [6.879, 6.454, 7.003], [4.402, 2.863, 6.019], [0.426, 1.409, 6.847], [2.474, 2.48, 10.459], [3.821, 6.833, 6.291], [3.861, 0.31, 5.249], [4.629, 6.549, 9.875], [0.882, 7.258, 11.018], [8.003, 7.577, 6.674], [0.567, 2.962, 7.238], [3.082, 6.84, 7.77], [0.818, 2.51, 10.389], [7.867, 2.301, 6.846], [8.279, 9.181, 8.871], [9.19, 0.723, 5.106], [6.716, 6.516, 8.622], [3.444, 5.372, 5.665], [4.472, 10.071, 8.298], [1.948, 3.514, 6.664], [4.145, 4.702, 18.411], [4.097, 0.234, 9.756], [2.856, 9.693, 5.895], [9.139, 1.035, 13.134], [10.064, 3.514, 10.98], [3.497, 5.801, 8.961], [6.523, 8.209, 10.642], [3.807, 1.4, 16.812], [8.104, 3.951, 8.866], [0.556, 2.949, 8.857], [3.469, 4.04, 6.614], [0.891, 10.12, 13.464], [7.447, 10.14, 6.641], [7.186, 9.884, 13.72], [6.093, 3.098, 11.911], [3.607, 0.998, 12.307], [2.248, 6.462, 11.464], [3.376, 7.407, 12.05], [3.98, 4.497, 8.12], [5.157, 0.792, 7.473], [2.442, 5.505, 10.125], [7.656, 0.014, 11.147], [3.801, 1.5, 10.811], [7.414, 4.981, 6.578], [7.923, 9.087, 10.45], [9.037, 8.328, 11.311], [7.592, 6.356, 19.793], [9.043, 9.004, 16.297], [7.55, 1.089, 19.816], [5.864, 5.276, 20.115], [0.52, 10.313, 18.172], [9.311, 2.518, 20.237], [7.631, 7.692, 18.249], [7.59, 10.199, 18.304], [4.101, 1.013, 15.305], [9.351, 0.02, 20.051], [2.321, 9.526, 23.906], [5.803, 7.785, 20.173], [2.318, 2.841, 22.381], [2.123, 4.014, 18.194], [5.818, 8.09, 22.386], [9.303, 9.102, 18.577], [4.069, 6.687, 21.9], [5.744, 2.535, 20.291], [9.32, 9.522, 23.911], [7.568, 9.209, 22.094], [2.318, 1.465, 23.853], [9.301, 7.834, 20.24], [2.318, 7.822, 20.191], [4.071, 0.176, 23.478], [2.201, 9.079, 18.521], [9.223, 3.648, 18.363], [2.319, 6.716, 23.856], [0.569, 9.209, 22.09], [0.572, 6.688, 21.899], [3.588, 0.125, 17.889], [0.569, 3.959, 22.088], [5.819, 2.842, 22.381], [7.57, 0.175, 23.479], [2.317, 4.274, 23.907], [7.567, 6.689, 21.9], [2.325, 0.02, 20.037], [4.068, 1.438, 21.897], [7.569, 5.425, 23.479], [0.571, 1.437, 21.895], [9.319, 2.841, 22.38], [9.279, 5.26, 20.002], [5.82, 4.27, 23.91], [4.027, 7.707, 18.16], [4.069, 5.425, 23.481], [7.57, 1.437, 21.896], [5.936, 8.944, 18.47], [0.57, 5.425, 23.478], [9.32, 6.712, 23.853], [0.577, 1.196, 19.807], [4.069, 3.96, 22.092], [2.221, 5.322, 19.846], [9.319, 8.091, 22.385], [5.972, 9.067, 16.398], [4.072, 9.212, 22.089], [9.319, 1.461, 23.849], [9.231, 3.206, 16.407], [2.32, 8.092, 22.383], [4.022, 1.217, 19.763], [0.57, 0.176, 23.477], [0.341, 5.056, 18.09], [4.043, 6.336, 19.757], [0.519, 2.53, 18.321], [5.818, 9.519, 23.915], [2.532, 5.455, 16.658], [9.32, 4.272, 23.908], [2.453, 2.609, 20.028], [5.933, 3.795, 18.69], [7.512, 2.442, 18.396], [0.48, 6.381, 19.78], [5.82, 1.46, 23.848], [7.57, 3.96, 22.091], [5.816, 6.711, 23.856], [5.297, 4.096, 12.874], [5.523, 6.514, 12.88], [2.946, 7.118, 15.993], [4.803, 2.169, 17.898], [5.652, 10.472, 19.82], [2.336, 8.822, 16.449], [9.634, 6.397, 16.378], [7.492, 7.103, 14.781], [0.245, 4.884, 14.815], [3.171, 2.883, 13.915], [0.354, 1.326, 16.15], [9.075, 3.457, 14.013], [3.14, 9.529, 13.671], [4.334, 7.221, 14.836], [9.933, 6.45, 12.979], [0.463, 7.742, 18.243], [7.531, 4.989, 18.137], [0.431, 1.138, 11.185], [7.447, 8.818, 15.343]]}, "structure_after_r2SCAN": {"cell_angstrom": [10.5, 10.5, 29.0], "elements": "Si Si O O O Si O Si Si O O Si O O Si O O O O O O Si O O Si Si Si Si O O O Si O O O O Si O Si O O O O O Si O O O Si O O Si O Si O O Si O O O Si O Si O O O O O Si O Si O Hf O Hf O O O O O O O O O Hf Hf Hf Hf O O O O O O O Hf Hf Hf O O O O O Hf Hf O O O O Hf O Hf O O O Hf O Hf Hf O Hf O O Hf O O O O Hf Hf Hf O Hf O O O O O Hf O Hf O O O O Sr Nb O O O Sr O O Sr Sr Sr Sr O O O O O Nb", "tags": "1101001110111000010010110100001001100010000000110111110001011111001110111111111111212121212221121122212222212222121221221212122121211121211112221111111111111111111", "positions_angstrom": [[9.71, 6.948, 11.393], [5.732, 7.523, 9.362], [6.332, 1.3, 5.085], [1.614, 5.256, 12.521], [5.314, 8.679, 8.293], [4.929, 1.329, 5.939], [2.216, 2.275, 16.471], [8.61, 4.264, 10.376], [0.131, 0.81, 12.69], [9.841, 3.925, 6.812], [7.334, 3.888, 11.346], [7.472, 0.477, 12.613], [0.593, 2.132, 13.499], [1.359, 10.039, 5.332], [8.41, 9.022, 7.279], [3.289, 8.158, 5.512], [5.456, 6.79, 6.308], [8.886, 5.864, 10.496], [3.045, 9.826, 7.525], [9.927, 9.384, 6.85], [1.275, 7.004, 14.492], [8.284, 3.799, 7.274], [5.047, 2.438, 10.672], [6.65, 1.863, 12.757], [10.483, 0.13, 5.977], [0.583, 5.803, 13.683], [7.74, 1.018, 5.86], [6.879, 6.454, 7.003], [4.402, 2.863, 6.019], [0.426, 1.409, 6.847], [2.359, 2.421, 10.534], [3.821, 6.833, 6.291], [3.861, 0.31, 5.249], [4.605, 6.512, 9.872], [0.721, 7.186, 10.919], [8.003, 7.577, 6.674], [0.567, 2.962, 7.238], [3.082, 6.84, 7.77], [0.709, 2.484, 10.389], [7.867, 2.301, 6.846], [8.279, 9.181, 8.871], [9.19, 0.723, 5.106], [6.716, 6.516, 8.622], [3.444, 5.372, 5.665], [4.472, 10.071, 8.298], [1.948, 3.514, 6.664], [3.765, 4.457, 18.187], [4.044, 0.204, 9.738], [2.856, 9.693, 5.895], [8.976, 0.85, 13.073], [9.961, 3.51, 10.963], [3.464, 5.788, 8.955], [6.47, 8.182, 10.632], [3.453, 1.188, 16.603], [8.104, 3.951, 8.866], [0.556, 2.949, 8.857], [3.469, 4.04, 6.614], [0.738, 10.001, 13.301], [7.447, 10.14, 6.641], [6.887, 9.817, 13.569], [5.958, 3.066, 11.862], [3.55, 0.901, 12.275], [2.07, 6.389, 11.393], [3.196, 7.335, 11.96], [3.98, 4.497, 8.12], [5.157, 0.792, 7.473], [2.357, 5.467, 10.05], [7.496, 0.03, 11.047], [3.715, 1.446, 10.803], [7.414, 4.981, 6.578], [7.84, 9.091, 10.424], [8.954, 8.368, 11.309], [7.217, 6.109, 19.535], [8.712, 8.876, 16.095], [7.155, 0.864, 19.569], [5.495, 5.024, 19.874], [0.134, 10.089, 17.953], [8.927, 2.275, 19.965], [7.256, 7.463, 17.985], [7.203, 9.966, 18.081], [3.808, 0.796, 15.118], [8.963, -0.212, 19.826], [1.925, 9.258, 23.653], [5.41, 7.525, 19.912], [1.923, 2.574, 22.128], [1.733, 3.805, 17.916], [5.423, 7.823, 22.133], [8.921, 8.887, 18.368], [3.674, 6.42, 21.647], [5.368, 2.286, 20.039], [8.925, 9.254, 23.658], [7.173, 8.942, 21.841], [1.923, 1.198, 23.6], [8.904, 7.58, 19.99], [1.949, 7.557, 19.932], [3.676, -0.091, 23.225], [1.798, 8.862, 18.298], [8.85, 3.398, 18.092], [1.924, 6.449, 23.603], [0.174, 8.942, 21.838], [0.176, 6.421, 21.646], [3.157, -0.057, 17.674], [0.173, 3.692, 21.835], [5.424, 2.575, 22.128], [7.175, -0.092, 23.226], [1.921, 4.007, 23.654], [7.172, 6.422, 21.647], [1.934, -0.229, 19.822], [3.672, 1.171, 21.644], [7.174, 5.158, 23.226], [0.176, 1.17, 21.642], [8.924, 2.574, 22.127], [8.893, 5.012, 19.748], [5.425, 4.003, 23.657], [3.655, 7.436, 17.89], [3.673, 5.158, 23.228], [7.175, 1.17, 21.643], [5.564, 8.708, 18.238], [0.174, 5.158, 23.225], [8.924, 6.445, 23.6], [0.201, 0.973, 19.562], [3.674, 3.692, 21.84], [1.823, 5.068, 19.584], [8.924, 7.824, 22.132], [5.599, 8.898, 16.17], [3.677, 8.944, 21.836], [8.924, 1.194, 23.596], [8.893, 2.912, 16.156], [1.925, 7.825, 22.13], [3.63, 0.988, 19.533], [0.175, -0.091, 23.224], [-0.055, 4.843, 17.817], [3.661, 6.073, 19.524], [0.163, 2.303, 18.062], [5.423, 9.252, 23.662], [2.21, 5.235, 16.417], [8.924, 4.005, 23.655], [2.061, 2.359, 19.79], [5.562, 3.565, 18.446], [7.131, 2.208, 18.139], [0.089, 6.135, 19.53], [5.425, 1.192, 23.595], [7.174, 3.692, 21.838], [5.421, 6.444, 23.603], [5.115, 4.021, 12.814], [5.323, 6.41, 12.775], [2.716, 6.936, 15.89], [4.451, 1.942, 17.668], [5.25, 10.226, 19.563], [2.021, 8.65, 16.252], [9.293, 6.26, 16.148], [7.174, 7.015, 14.55], [-0.017, 4.732, 14.66], [2.948, 2.774, 13.838], [0.037, 1.016, 15.897], [8.857, 3.296, 13.838], [2.981, 9.403, 13.605], [4.07, 7.01, 14.704], [9.732, 6.398, 12.909], [0.082, 7.524, 18.005], [7.158, 4.76, 17.866], [0.222, 1.073, 11.045], [7.113, 8.708, 15.165]]}, "run_times": ["melt and quench of 2 cells with the learned potential PET-MAD, 64 runs (163 atoms): 3,030 to 8,620 s each on 4 vCPUs (AMD EPYC, Intel Xeon).", "r²SCAN relaxation, 128 runs (163 atoms): 146 to 1,236 s each on 16 vCPUs (AMD EPYC, Intel Xeon).", "HSE06 single point, 4 runs (163 atoms): 432 to 804 s each on 16 vCPUs (AMD EPYC)."]}